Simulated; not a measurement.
{"formula": "Sr6RhAg2", "space_group": "P2_1/c", "property": "relaxed structure and formation energy", "method": {"name": "r²SCAN", "program": "dft", "known_error": "On alloys and other crystals with few anions or none in our tests, it missed measured formation enthalpies by 0.05 eV per atom and volumes by 1.5% on average. Its competing phases and elements may have used any of our builds. Put on one zero, their energies agreed within 0.13 meV per atom in nine of ten, but about one magnetic run in fifty ended in another state."}, "notes": ["A learned potential took the relaxation's first steps, and DFT finished it. No distortion of lower symmetry was looked for, except any that an order of spins or orbitals brings, so the crystal may be unstable against one.", "The hull is built from a list of measured and predicted phases of these elements, in the same method. Most of those were relaxed by a learned potential and then loosely by DFT, which in a few left the potential's cell as it was.", "In our tests the cohesive energies of 22 transition metals missed by 0.4 eV per atom on average, and a compound carries its elements' errors in proportion.", "The states at the Fermi level are averaged over about 0.1 eV.", "A label such as Sr1 counts that element's sites, in the structure's order.", "The formation energy is relative to fcc Sr (ferromagnetic in r²SCAN, unlike the real metal; the moments lower that metal by about 8 meV per Sr atom), fcc Rh and fcc Ag.", "Our list of phases has no other structure of this formula, so none was compared."], "values": {"formation_energy_eV_per_atom": -0.205, "energy_above_hull_meV_per_atom": 17, "cohesive_energy_eV_per_atom": 2.64, "band_gap_eV": 0.0, "states_at_fermi_level_per_eV_per_atom": 0.58, "unenhanced_sommerfeld_coefficient_mJ_per_K2_per_mol_of_atoms": 1.37, "density_g_per_cm3": 4.05, "volume_Å3_per_atom": 38.46, "magnetic_order": "none", "dimensions_of_bonding": 3, "is_polar": false, "nearest_neighbours_Å": {"Sr–Rh": 2.9, "Sr–Ag": 3.26}, "neighbours": {"Sr1": "1 Rh at 2.90 Å and 2 Ag at 3.26 and 3.34 Å", "Sr2": "1 Rh at 2.94 Å and 3 Ag (1 at 3.36, 1 at 3.46 and 1 at 3.78 Å)", "Sr3": "1 Rh at 2.90 Å and 3 Ag (1 at 3.32, 1 at 3.38 and 1 at 3.90 Å)", "Rh": "6 Sr (4 at 2.90 and 2 at 2.94 Å) [octahedron]", "Ag": "8 Sr at 3.26 to 3.90 Å"}, "lowest_mixture_of_other_formulas": [{"formula": "SrAg", "space_group": "Pnma", "share_of_atoms": 0.389, "formation_energy_eV_per_atom": -0.289, "structure_is_from": "the Materials Project"}, {"formula": "Sr6Rh", "space_group": "Pnma", "share_of_atoms": 0.389, "formation_energy_eV_per_atom": -0.149, "structure_is_from": "Alexandria"}, {"formula": "Sr5Rh2Ag", "space_group": "I4/mcm", "share_of_atoms": 0.222, "formation_energy_eV_per_atom": -0.232, "structure_is_by_analogy": true}], "energy_above_that_mixture_meV_per_atom": 17}, "structure": {"cell": {"a": 7.472, "b": 8.452, "c": 13.216, "beta": 123.96}, "sites": [["Sr", "4e", 0.1072, 0.0381, 0.2463], ["Sr", "4e", 0.2206, 0.6923, 0.0633], ["Sr", "4e", 0.3885, 0.1664, 0.0634], ["Rh", "2a", 0, 0, 0], ["Ag", "4e", 0.295, 0.1151, 0.7436]], "relaxed_in": "r²SCAN", "before_relaxation": {"source": "a calculated one from the Alexandria database", "space_group": "P2_1/c", "cell": {"a": 7.404, "b": 8.531, "c": 13.195, "beta": 123.84}, "sites": [["Sr", "4e", 0.1112, 0.0368, 0.2483], ["Sr", "4e", 0.2181, 0.6915, 0.0618], ["Sr", "4e", 0.3924, 0.1682, 0.0619], ["Rh", "2a", 0, 0, 0], ["Ag", "4e", 0.2987, 0.1158, 0.7442]]}}, "notes_on_the_results": {"notes": ["The relaxed crystal is itself among the listed phases, one from Alexandria.", "No lower state came from starting with parallel spins."]}, "run_times": {"relaxation_and_ground_state": ["The learned potential PET-MAD, first guess at the structure, which DFT may not use (18 atoms): 12 s on 4 vCPUs (AMD EPYC).", "r²SCAN single point (18 atoms, 18 k-points, spin-polarised): 1.9 min on 4 vCPUs (AMD EPYC).", "r²SCAN single point, 3 runs (18 atoms, 60 k-points, light settings): from 10 s to 35 s (spin-polarised) on 16 vCPUs (AMD EPYC), summing to 70 s.", "r²SCAN relaxation, 2 runs (18 atoms): 27 s (60 k-points, 5 steps) and 27 s (140 k-points, 2 steps) on 16 vCPUs (AMD EPYC).", "r²SCAN single point with band energies (18 atoms, 72 k-points, bands at 119 k-points): 45 s on 16 vCPUs (AMD EPYC).", "Together these used 53 vCPU-minutes."]}}